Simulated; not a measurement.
{"formula": "CsTl3Po2", "space_group": "Immm", "property": "relaxed structure and formation energy", "method": {"name": "r²SCAN+rVV10", "program": "our DFT code", "known_error": "On compounds with a large volume per atom in our tests, it missed measured formation enthalpies by 0.06 eV per atom and volumes by 1.7% on average."}, "notes": ["A learned potential took the relaxation's first steps, and DFT finished it. No distortion of lower symmetry was looked for, except any that an order of spins or orbitals brings, so the crystal may be unstable against one.", "The values with spin–orbit coupling rest on a further run, with no atom moved. All the others leave it out. In our tests on six compounds, our DFT code and VASP differed by 0.01 eV per atom on average in the coupling's effect on the formation energy.", "The hull is built from a list of measured and predicted phases of these elements, in the same method. Most of those were relaxed by a learned potential and then loosely by DFT, which in a few left the potential's cell as it was.", "Without spin–orbit coupling, which lowers free atoms of Tl, Pb, Bi and Po, the cohesive energy is too high.", "The density takes Po's mass number as 209.", "A label such as Tl1 counts that element's sites, in the structure's order.", "Our list of phases has no other structure of this formula, so none was compared.", "Nearly all the compounds of Po from which the hull is built are copies of like elements' compounds, so a missing competing phase is likelier than usual.", "Polonium has no stable isotope, so this crystal is radioactive.", "Its two gaps alone don't show whether spin–orbit coupling has inverted the bands.", "Without spin–orbit coupling, the gap in r²SCAN+rVV10 of a compound of Pb, Bi or Po can be far wider than the real one, as it is in PbTe and Bi₂Te₃."], "caution": "Some of these results are doubtful; see the notes after them.", "structure": {"cell": {"a": 4.918, "b": 11.995, "c": 16.63}, "sites": [["Cs", "4i", 0, 0, 0.1231], ["Tl", "4g", 0, 0.3687, 0], ["Tl", "8l", 0, 0.1941, 0.3186], ["Po", "4h", 0, 0.3078, 0.5], ["Po", "4j", 0.5, 0, 0.3088]], "relaxed_in": "r²SCAN+rVV10", "before_relaxation": {"source": "a guess, made by putting other elements into another crystal's structure, with its cell estimated from like compounds, by learned potentials and a fit to DFT's volumes", "space_group": "Immm", "cell": {"a": 4.941, "b": 12.266, "c": 17.192}, "sites": [["Cs", "4i", 0, 0, 0.1247], ["Tl", "4g", 0, 0.3658, 0], ["Tl", "8l", 0, 0.1953, 0.3213], ["Po", "4h", 0, 0.3136, 0.5], ["Po", "4j", 0.5, 0, 0.3081]]}}, "values": {"formation_energy_eV_per_atom": -0.449, "energy_above_hull_meV_per_atom": 19, "cohesive_energy_eV_per_atom": 2.57, "band_gap_eV": 0.35, "gap_is_direct": false, "least_direct_gap_eV": 0.61, "density_g_per_cm3": 7.88, "volume_Å3_per_atom": 40.88, "magnetic_order": "none", "formation_energy_with_spin_orbit_eV_per_atom": -0.396, "band_gap_with_spin_orbit_eV": 0.26, "least_direct_gap_with_spin_orbit_eV": 0.49, "dimensions_of_bonding": 3, "is_polar": false, "nearest_neighbours_Å": {"Tl–Tl": 3.15, "Tl–Po": 3.25, "Cs–Po": 3.94}, "neighbours": {"Cs": "6 Po (4 at 3.94 and 2 at 3.95 Å), 6 Tl (2 at 4.00 and 4 at 4.52 Å) and 1 Cs at 4.09 Å", "Tl1": "1 Tl at 3.15 Å and 4 Po (2 at 3.25 and 2 at 3.55 Å)", "Tl2": "3 Po (1 at 3.31 and 2 at 3.39 Å), 4 Tl (2 at 3.61 and 2 at 3.96 Å) and 3 Cs (1 at 4.00 and 2 at 4.52 Å) [1 more Po at 4.24 Å]", "Po1": "4 Tl (2 at 3.25 and 2 at 3.31 Å) and 4 Cs at 3.94 Å", "Po2": "6 Tl (4 at 3.39 and 2 at 3.55 Å) and 2 Cs at 3.95 Å"}, "lowest_mixture_of_other_formulas": [{"formula": "Tl2Po", "space_group": "P31m", "share_of_atoms": 0.667, "formation_energy_eV_per_atom": -0.234, "structure_is_by_analogy": true}, {"formula": "Cs3TlPo2", "space_group": "Pnma", "share_of_atoms": 0.333, "formation_energy_eV_per_atom": -0.937, "structure_is_by_analogy": true}], "energy_above_that_mixture_meV_per_atom": 19}, "notes_on_the_results": {"notes": ["With a gap as narrow as this crystal's, r²SCAN+rVV10 can put the wrong valley lowest, as it does in Ge.", "The formation energy is relative to bcc Cs, hcp Tl and simple cubic Po.", "The relaxed crystal is itself among the listed phases, one built by analogy with a form of CsTl₃Te₂.", "No moments survive from a start with parallel spins.", "The band gap is indirect, from a point near k = (0.13, 0, 1) to the zone-boundary point k = (0.5, 0.5, 0.5). The least direct gap lies at the zone-boundary point k = (0, 0, 1). Here k is in the reciprocal axes of the conventional cell."]}, "run_times": {"relaxation_and_ground_state": ["The learned potential PET-MAD, first guess at the structure, which DFT may not use (12 atoms): 10 s on 4 vCPUs (Intel Xeon).", "Our DFT code, r²SCAN+rVV10 single point, 4 runs (12 atoms): from 25 s (45 k-points, light settings) to 1.9 min (24 k-points, spin-polarised) on 4 vCPUs (Intel Xeon), summing to 3.9 min.", "Our DFT code, r²SCAN+rVV10 relaxation, 2 runs (12 atoms): 17 s (96 k-points, 2 steps) and 6.2 min (40 k-points, 21 steps) on 16 vCPUs.", "Our DFT code, r²SCAN+rVV10 single point with band energies, 2 runs (12 atoms, 81 k-points): 26 s (bands at 44 k-points) and 32 s (bands at 72 k-points) on 16 vCPUs (Intel Xeon).", "Our DFT code, r²SCAN+rVV10+SOC single point with band energies, 2 runs (12 atoms, 45 k-points): 2.5 min (bands at 12 k-points) and 32 min (with a search for the band edges over many further k-points) on 16 vCPUs (Intel Xeon).", "Together these used 12 vCPU-hours."]}}